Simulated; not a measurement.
{"formula": "LiIrCdH6", "space_group": "F-43m", "property": "spin–orbit splittings at the band edges", "method": {"name": "r²SCAN with spin–orbit coupling", "program": "dft", "known_error": "In our tests on 11 semiconductors with no atom heavier than tellurium, r²SCAN's split-off energies were typically 5% under the measured ones (in Carrier and Wei, arXiv:cond-mat/0403409), while its gaps are usually too narrow, and its spin splittings have had only one test against measurement (Sakano et al., arXiv:1205.3005)."}, "notes": ["The bands, and so the gap, were made self-consistent with spin–orbit coupling, with no atom moved.", "Coordinates of k are in the reciprocal axes of the conventional cell.", "The remaining notes are on the crystal's structure and ground state.", "The gap in r²SCAN is typically 20 to 30% too narrow, by our tests."], "values": {"r²SCAN_gap_without_the_coupling_eV": 3.8, "r²SCAN_gap_with_the_coupling_eV": 3.77, "valence_top_at": "near k = (0.29, 0.29, 0)", "conduction_bottom_at": "near k = (0.92, 0, 0)", "valence_spin_splitting_meV": 27, "conduction_spin_splitting_meV": 0, "conduction_spin_splitting_coefficient_α_eV_Å": 0.07}, "structure": {"cell": {"a": 6.787}, "sites": [["Li", "4a", 0, 0, 0], ["Ir", "4c", 0.25, 0.25, 0.25], ["Cd", "4b", 0.5, 0.5, 0.5], ["H", "24g", 0.0061, 0.25, 0.25]], "relaxed_in": "r²SCAN", "starting_structure": "a calculated one, made by putting other elements into a structure from the Materials Project or the Crystallography Open Database and relaxing it with the learned potential PET-OMat"}, "ground_state": {"method": "r²SCAN", "program": "dft", "energy_above_hull_meV_per_atom": 0, "magnetic_order": "none"}, "notes_on_the_results": {"notes": ["Without the coupling, neither edge is a threefold level that lies clear of the other bands, so no split-off energy is given.", "Spins at the valence edge: the band's two branches lie 27 meV apart. The edge is a valley away from the k-points at which time reversal makes them meet, so it has no linear coefficient.", "Spins at the conduction edge: the band's two branches lie within 1 meV of each other. Near X they part by 2αk, with a linear coefficient α of 0.07 eV Å across [1 0 0] and next to nothing along it. The spins turn the opposite way to k as k goes round the point, in Dresselhaus's pattern. Their component along any one axis makes up at most 50% of their squared length, with each direction of k weighted by its splitting squared. The points that are equivalent to it, or nearly, have other axes, and over them all the share is 33%. Rashba's pattern makes up 0% of the spins' squared length, with the same weights."]}, "run_times": {"this_property": ["r²SCAN+SOC single point with band energies (9 atoms, 5×5×5 k-mesh, with a search for the band edges over many further k-points): 5 s on 16 vCPUs (AMD EPYC)."]}}